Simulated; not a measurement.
{"formula": "HfTaFe4", "space_group": "F-43m", "property": "Bader charges", "method": {"name": "r²SCAN, with Bader's analysis of the density", "program": "our DFT code", "known_error": "In our tests on over 100 crystals, our DFT code's and VASP's mean charges of an element differed by 0.01 e in the median, and by about 0.3 e at most, in perchlorates, where our DFT code's match a calculation with all the electrons."}, "notes": ["A Bader charge is not an oxidation state: in a salt it's usually smaller, and in an alloy it also counts how the atoms share the space.", "Our own script averages the atoms' charges, and gives any maximum of the density on a bond between two like atoms of a non-metal or metalloid to those atoms.", "Electrons between the atoms, as in an electride, count as an atom's unless the density has a maximum there.", "The values leave out spin–orbit coupling.", "The remaining notes are on the crystal's structure and ground state.", "r²SCAN puts the magnetic metals Cr, Fe and Co too low in energy beside many of their compounds, so one that has been made can seem unstable, most of all where that element is among its competing phases.", "r²SCAN can give a metal moments that are too large, or that the real one lacks, and can choose the wrong order."], "values": {"mean_charges_e": {"Hf": 1.43, "Ta": 0.69, "Fe": -0.53}, "mean_basin_volumes_Å3": {"Hf": 13.4, "Ta": 16.4, "Fe": 13.4}}, "structure": {"cell": {"a": 6.938}, "sites": [["Hf", "4a", 0, 0, 0], ["Ta", "4c", 0.25, 0.25, 0.25], ["Fe", "16e", 0.6248, 0.6248, 0.6248]], "relaxed_in": "r²SCAN", "starting_structure": "a calculated one from the Alexandria database"}, "ground_state": {"method": "r²SCAN", "program": "our DFT code", "energy_above_hull_meV_per_atom": 12, "magnetic_order": "ferrimagnetic"}, "run_times": {"this_property": ["Our DFT code, r²SCAN single point with Bader charges (6 atoms, 1,024 k-points, spin-polarised): 44 s on 4 vCPUs (AMD EPYC)."]}}